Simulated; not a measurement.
{"material": "amorphous Ge₃₁S₃₈Te₃₁", "family": "selector and phase-change alloys", "design": {"base": "Te", "second": "Ge", "second_percent": 31, "third": "S", "third_percent": 38, "fourth": null, "fourth_percent": 0}, "nominal_atomic_percent": {"Ge": 31.0, "S": 38.0, "Te": 31.0}, "method": "One cell of this glass, which learned potentials quenched from the melt and DFT then relaxed. One cell's values scatter about the glass's. The melts were cooled under a load, which was chosen to bring six trial glasses near their measured densities. So fast a quench leaves more disorder than a real glass has, and the composition may really crystallise or unmix. VASP then calculated the cells in r²SCAN+rVV10 at one k-point, without spin. A cell counts as relaxed if no force is over 0.15 eV/Å. A learned potential proposes how the ions follow a strain or a field, and directions in which it slides are pinned. That can leave one cell's modulus a fifth too high. The moduli are Voigt's averages, an upper bound. Neighbours are counted within 0.4 Å of the sum of their covalent radii but not across four-membered rings, and their means are over the atoms. The mean bond length averages each kind of bond's median. The formation energy is from the elements' crystals and molecules, whose runs had their own cutoff and k-meshes, with no correction. The electrons' responses are plain r²SCAN's. The spectrum is of independent electrons on a finer mesh, with the empty bands raised by HSE06's shift. Tauc's line is fitted where α is 100,000 to 400,000 per cm. The index is at 1550 nm, from that spectrum alone. The index leaves out the defects' absorption, below the Tauc gap or under 0.25 eV in r²SCAN. A nearly gapless cell's index can be a fifth from the others'.", "check_against_measurements": {"summary": "Against measurements on chalcogenide films and glasses, this method's mean error, and its root-mean-square error in a change, were: density 3% low and 4% (32 cases, and 1 with no value); Young's modulus 14% low and 20% (32 cases); index 7% high and 11% (18 cases); dielectric constant κ 4% high and 24% (8 cases, and 2 with no value); Tauc gap 22% low and 29% (27 cases). Over amorphous materials of all sorts, they were 1% high and 2% for 50 bond lengths, and 1% high and 13% for 53 coordination numbers. Between like materials the Tauc gap did no better than predicting no change. There were too few cases to judge dielectric constant κ. No formation energy or thermal conductivity was compared.", "properties": {"density": {"bar": "met", "least_change_taken_as_resolved": "10%"}, "Young's modulus": {"bar": "missed, with an error in a change of 20%, against a bar of 13% and 44% for predicting no change", "least_change_taken_as_resolved": "22%"}, "refractive index": {"bar": "missed, with an error in a change of 11%, against a bar of 3.5% and 22% for predicting no change", "least_change_taken_as_resolved": "13%"}, "mean bond length": {"bar": "missed, with an error in a change of 2.7% among films, against a bar of 2% and 22% for predicting no change", "least_change_taken_as_resolved": "4%"}, "mean coordination number": {"bar": "missed, with an error in a change of 13% (15% among films), against a bar of 10% and 69% for predicting no change", "least_change_taken_as_resolved": "17%"}}, "failed": {"Tauc gap, between like materials": "an error in a change of 29%, against a bar of 9% and 24% for predicting no change"}}, "atoms_in_the_cell": {"Ge": 31, "S": 38, "Te": 31}, "density_g_per_cm3": 4.049, "youngs_modulus_gpa": 23.76, "mean_coordination": 2.58, "mean_bond_length_angstrom": 2.411, "formation_energy_ev_per_atom": -0.132, "static_dielectric_constant": 11.579, "refractive_index": 2.91, "tauc_gap_ev": 0.976, "bulk_modulus_gpa": 14.972, "shear_modulus_gpa": 9.616, "electronic_dielectric_constant": 7.735, "hse06_gap_between_levels_at_gamma_ev": 1.184, "failures": [], "structure_from_the_learned_potential": {"cubic_cell_side_angstrom": 14.43, "positions_angstrom": {"Ge": [[5.462, 4.096, 5.051], [11.501, 12.874, 3.356], [6.656, 3.426, 8.544], [5.011, 1.551, 1.885], [12.739, 13.136, 0.187], [6.606, 11.613, 11.964], [12.791, 6.533, 2.722], [11.076, 3.547, 4.67], [2.777, 0.467, 4.897], [5.555, 10.097, 5.122], [12.878, 9.897, 0.722], [5.499, 0.199, 7.454], [1.814, 2.803, 2.677], [8.186, 9.482, 9.661], [7.522, 11.629, 6.906], [3.865, 9.366, 2.498], [8.543, 3.221, 2.204], [1.745, 8.65, 14.219], [13.609, 9.876, 4.325], [8.464, 8.764, 12.941], [11.084, 2.107, 14.23], [4.723, 7.762, 5.154], [11.925, 0.668, 11.332], [1.505, 9.425, 9.405], [9.568, 5.349, 13.517], [3.112, 11.183, 11.816], [12.755, 14.142, 8.356], [14.181, 12.039, 10.964], [7.618, 6.168, 10.626], [14.173, 13.025, 5.427], [6.538, 0.446, 10.591]], "S": [[6.844, 7.248, 12.42], [1.385, 14.096, 6.463], [2.96, 11.101, 9.617], [11.57, 10.728, 4.06], [7.88, 7.445, 8.791], [9.15, 10.883, 8.26], [9.514, 5.173, 11.248], [6.17, 10.167, 10.345], [4.68, 12.568, 12.588], [4.945, 2.407, 7.464], [9.51, 4.726, 3.53], [7.447, 10.583, 13.782], [0.855, 11.306, 4.555], [2.406, 10.317, 1.151], [13.272, 14.195, 3.762], [4.281, 11.205, 3.686], [7.617, 13.873, 7.253], [7.952, 13.265, 11.297], [4.803, 13.952, 9.45], [7.931, 1.799, 9.388], [10.049, 1.639, 1.76], [9.739, 9.351, 11.228], [1.291, 12.203, 12.583], [2.596, 2.664, 4.904], [4.731, 13.953, 5.486], [14.161, 8.953, 13.422], [0.161, 13.77, 9.611], [11.462, 4.312, 14.076], [2.885, 7.855, 3.843], [9.981, 1.218, 12.558], [5.465, 10.851, 7.229], [12.625, 12.441, 6.898], [5.869, 4.78, 10.192], [10.852, 14.118, 9.436], [14.168, 11.842, 1.199], [13.853, 10.147, 9.831], [14.028, 8.632, 2.517], [10.784, 12.922, 1.244]], "Te": [[8.044, 10.604, 4.569], [6.782, 1.963, 3.841], [3.796, 7.045, 7.459], [6.643, 6.531, 3.888], [11.908, 12.375, 12.233], [1.367, 2.189, 10.769], [2.758, 3.509, 12.698], [7.399, 4.576, 0.327], [7.722, 4.646, 6.551], [2.036, 9.174, 6.862], [11.165, 7.331, 4.987], [3.757, 8.77, 12.562], [0.169, 5.224, 4.256], [13.08, 2.105, 7.289], [1.777, 6.34, 1.016], [0.462, 4.879, 13.572], [2.863, 14.415, 2.318], [9.452, 13.7, 4.662], [5.88, 2.06, 12.503], [13.624, 8.248, 6.318], [10.137, 7.696, 0.125], [13.533, 1.174, 0.03], [5.936, 8.048, 1.577], [1.347, 3.735, 8.43], [11.569, 5.127, 6.665], [1.841, 7.14, 10.633], [14.216, 5.87, 9.127], [6.586, 0.399, 0.161], [4.088, 3.931, 1.521], [13.149, 3.207, 3.119], [10.367, 1.505, 6.168]]}}, "structure_relaxed_by_dft": {"cubic_cell_side_angstrom": 14.494, "positions_angstrom": {"Ge": [[5.573, 4.108, 5.152], [11.461, 12.919, 3.245], [6.784, 3.468, 8.581], [5.031, 1.639, 1.885], [12.791, 13.196, 0.092], [6.651, 11.721, 12.031], [12.589, 6.594, 2.707], [11.199, 3.247, 4.742], [2.729, 0.546, 4.939], [5.491, 10.112, 5.207], [12.883, 9.944, 0.673], [5.557, 0.208, 7.497], [1.807, 2.876, 2.719], [8.219, 9.542, 9.741], [7.483, 11.636, 6.962], [3.765, 9.343, 2.565], [8.646, 3.231, 2.307], [1.696, 8.656, 14.321], [13.432, 9.866, 4.335], [8.5, 8.826, 13.022], [11.147, 2.174, 14.303], [4.715, 7.783, 5.222], [12.071, 0.701, 11.4], [1.594, 9.532, 9.433], [9.596, 5.383, 13.641], [3.135, 11.321, 11.897], [12.84, 14.399, 8.29], [14.269, 12.143, 10.925], [7.672, 6.218, 10.715], [14.084, 13.064, 5.405], [6.6, 0.504, 10.667]], "S": [[6.869, 7.308, 12.496], [1.3, 14.103, 6.422], [3.031, 11.223, 9.689], [11.434, 10.836, 4.071], [7.884, 7.501, 8.87], [9.156, 10.947, 8.32], [9.558, 5.204, 11.361], [6.203, 10.243, 10.429], [4.73, 12.707, 12.656], [5.09, 2.451, 7.441], [9.726, 4.664, 3.648], [7.522, 10.683, 13.841], [0.647, 11.276, 4.613], [2.248, 10.295, 1.286], [13.219, 14.236, 3.703], [4.248, 11.201, 3.706], [7.644, 13.881, 7.277], [8.011, 13.366, 11.359], [4.833, 14.129, 9.526], [8.014, 1.795, 9.413], [10.044, 1.586, 1.697], [9.79, 9.363, 11.295], [1.27, 12.307, 12.61], [2.581, 2.743, 4.962], [4.669, 14.056, 5.559], [14.201, 8.983, 13.455], [0.141, 13.923, 9.633], [11.507, 4.396, 14.266], [2.855, 7.801, 3.929], [10.11, 1.363, 12.543], [5.397, 10.931, 7.296], [12.539, 12.619, 6.931], [5.955, 4.789, 10.241], [10.958, 0.113, 9.398], [14.188, 11.899, 1.158], [13.979, 10.261, 9.775], [13.922, 8.655, 2.506], [10.809, 12.941, 1.091]], "Te": [[7.988, 10.472, 4.697], [6.83, 1.95, 3.869], [3.878, 7.114, 7.576], [6.673, 6.649, 3.886], [11.985, 12.399, 12.2], [1.662, 2.272, 10.598], [2.897, 3.227, 12.871], [7.421, 4.643, 0.474], [7.873, 4.699, 6.605], [2.023, 9.117, 6.908], [11.027, 7.314, 4.839], [3.768, 8.933, 12.748], [14.475, 5.315, 4.264], [13.791, 2.113, 7.186], [1.627, 6.298, 1.02], [0.605, 4.76, 13.524], [2.823, 0.05, 2.38], [9.24, 13.749, 4.245], [6.185, 2.19, 12.629], [13.244, 8.176, 6.26], [10.188, 7.754, 0.153], [13.589, 1.188, 0.027], [5.775, 7.993, 1.531], [2.251, 4.096, 8.639], [11.817, 4.029, 7.198], [1.887, 7.285, 10.73], [0.183, 5.866, 9.0], [6.682, 0.489, 0.216], [4.109, 4.027, 1.493], [13.311, 3.101, 3.157], [10.08, 1.244, 5.928]]}}, "run_times": ["melt and quench on a learned NEP in LAMMPS, and an anneal on PET-MAD-S 1.6, 6 runs (100 atoms): 685 to 1,074 s each on 4 vCPUs (AMD EPYC, Intel Xeon).", "r²SCAN+rVV10 relaxation in VASP, 6 runs (100 atoms): 509 to 1,787 s each on 16 vCPUs (AMD EPYC, Intel Xeon).", "r²SCAN response to a field in VASP, 3 runs (100 atoms): 2,637 to 2,797 s each on 16 vCPUs (AMD EPYC).", "r²SCAN+rVV10 force constants in VASP, 3 runs (100 atoms): 736 to 983 s each on 16 vCPUs (AMD EPYC).", "r²SCAN+rVV10 elastic constants in VASP, 6 runs (100 atoms): 1,005 to 2,361 s each on 16 vCPUs (AMD EPYC).", "HSE06 levels in VASP, 4 runs (100 atoms): 193 to 274 s each on 16 vCPUs (AMD EPYC, Intel Xeon).", "r²SCAN optical spectrum in VASP, 4 runs (100 atoms): 400 to 884 s each on 16 vCPUs (AMD EPYC, Intel Xeon).", "r²SCAN response to a field in VASP, with no result: 153 s on 16 vCPUs (AMD EPYC)."]}